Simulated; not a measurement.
{"material": "Mo₃Si on CdS(0001)", "family": "semiconductors under one contact", "design": {"semiconductor": "CdS", "face": "(0001)", "contact": "Mo3Si"}, "name": "Mo₃Si on CdS(0001)", "semiconductor": "CdS", "semiconductor_face": "(0001)", "contact": "Mo3Si", "contact_structure": "A15", "contact_space_group": "Pm-3n", "spin": "none, so any magnetic order is left out", "terminating_element": null, "segregated_element": null, "method": "Periodic cells of alternating semiconductor and contact, each with two interfaces and its own orientation of the contact, which takes the strain. The learned potential PET-MAD chose each cell's endings and arrangement. Our DFT code then relaxed all but the semiconductor's middle in r²SCAN (PAW, 480 eV). A barrier joins r²SCAN's Fermi level to the bulk's HSE06 band edges through the electrostatic potential in that middle, with spin–orbit coupling in the valence edge. It is the named face's, and the interface energy is the mean of that face's and the opposite one's. The interface energy is against the bulk semiconductor and the strained contact, whose strain energy is the learned potential's, at the chemical potentials given, which are in the middle of any range that is left free, and against the pure element for any added atoms. That with no reservoir has each cell at the potentials that favour it least, of those that the two crystals allow. A relaxation has settled once its forces are under 0.12 eV/Å and the next step promises under 0.03 eV, or once they are under 0.35 eV/Å and two steps have gained under 0.03 eV.", "check_against_measurements": {"summary": "The calculated electron barriers were compared with 84 published values, for cleanly laid metals and a few silicides on 16 semiconductors, and their difference between two semiconductors under one contact was 0.42 eV off (root mean square), or 0.38 eV without two partly finished cases. Diamond, SiC, GaN and ZnO were then set aside, as their barriers had been 0.6 to 1.2 eV off in separate checks of changing the contact, and on the other eleven it was 0.30 eV off, against 0.58 eV for predicting none, with barriers that were 0.16 eV too low on average, and nearly 0.4 eV on ZnS, ZnTe and CdTe. The difference between two contacts on one III–V crystal was worse than predicting none, and so was that between two nitrides or other such compounds on Si or Ge. On Ge, counting a later comparison, six of the seven contacts that were calculated under 0.35 eV measure 0.49 to 0.60. The ordered alloys, InAs, GaSb, AlSb, AlP, BP, BAs, BeTe, CdSe, the polar faces of CdS, compound contacts on any of these but Si and Ge, hole barriers, interface energies and the effect of changing the face are unchecked.", "properties": {"electron barrier": {"bar": "missed, with an error in a change of 0.42 eV, against a bar of 0.40 and 1.50 for predicting no change, once two partly finished cases are counted", "least_change_taken_as_resolved": "0.45 eV"}}, "failed": {"a barrier's change between two contacts on one III–V crystal": "an error in a change of 0.22 eV, against a bar of 0.40 and 0.17 for predicting no change", "a barrier's change between two nitrides or other such compounds on Si or Ge": "an error in a change of 0.36 eV, against a bar of 0.40 and 0.26 for predicting no change"}}, "notes": ["on this polar face the barrier is rough, as the potential's slope in the semiconductor's middle is followed in a straight line to the face", "every interface is clean and at 0 K; the search lets the outer 3 to 4 Å of each crystal mix, which for a reactive metal can take up most or all of the contact, as that may be only 11 Å thick", "the search is short and can miss the lowest arrangement, and the barriers have no image lowering or band bending", "the k-mesh is shifted to leave out the zone's centre, so states at a band's very edge aren't sampled; a negative barrier means that the Fermi level lies in the band, and its size is rough", "VASP supplied the band edges' small steps from the k-mesh to the true extrema, and the spin–orbit shift", "the search could add or remove outer atoms, so the element that meets the contact needn't be the one that usually ends this face"], "caution": "Some of these results are doubtful; see the notes after them.", "electron_barrier_eV": -0.2, "hole_barrier_eV": 2.36, "hse06_band_gap_eV": 2.16, "interface_energy_J_per_m2": 1.14, "interface_energy_with_no_reservoir_J_per_m2": 1.9, "values_are": "means over the cells", "cells_without_a_result": 0, "barrier_standard_error_eV": 0.31, "barrier_standard_error_is": "from these cells' scatter", "chemical_potentials_against_the_elements_eV": {"Cd": -0.81, "S": -0.81, "Mo": -0.22, "Si": -0.66}, "cells": [{"contact_face": "(100)", "contact_strains_percent": [4.6, 0.6], "area_angstrom2": 75.3, "formula": "Cd34Mo60S40Si21", "electron_barrier_eV": 0.12, "hole_barrier_eV": 2.04, "interface_energy_J_per_m2": 1.15, "rough_electron_barrier_at_the_opposite_face_eV": 0.42, "k_mesh": [4, 4, 1], "largest_force_eV_per_angstrom": 0.056, "relaxation_settled": true, "thickest_mixed_layer_angstrom": 0.0, "contact_atoms": 81, "contact_atoms_over_3.6_angstrom_from_the_semiconductors": 57, "structure_from_the_learned_potential": {"lattice_angstrom": [[0.0, 7.223, 0.0], [-10.426, -3.612, 0.0], [2.041, -1.931, 40.849]], "species": ["Mo", "Mo", "Mo", "Mo", "Si", "Mo", "Si", "Mo", "Si", "Mo", "Mo", "Mo", "Si", "Mo", "Mo", "Si", "Mo", "Si", "Mo", "Mo", "Mo", "S", "S", "S", "S", "Cd", "Cd", "Cd", "Cd", "S", "S", "S", "S", "S", "Cd", "Cd", "Cd", "Cd", "Cd", "S", "S", "S", "S", "S", "Cd", "Cd", "Cd", "Cd", "Cd", "S", "S", "S", "S", "S", "Cd", "Cd", "Cd", "Cd", "Cd", "S", "S", "S", "S", "S", "Cd", "Cd", "Cd", "Cd", "Cd", "S", "S", "S", "S", "S", "Cd", "Cd", "Cd", "Cd", "Cd", "S", "S", "S", "S", "S", "Cd", "Cd", "Cd", "Cd", "Cd", "S", "S", "S", "S", "S", "S", "Si", "Si", "Si", "Mo", "Mo", "Mo", "Mo", "Mo", "Mo", "Mo", "Mo", "Mo", "Si", "Si", "Si", "Mo", "Mo", "Mo", "Mo", "Mo", "Mo", "Mo", "Mo", "Mo", "Mo", "Mo", "Mo", "Si", "Si", "Si", "Mo", "Mo", "Mo", "Mo", "Mo", "Mo", "Mo", "Mo", "Mo", "Si", "Si", "Si", "Mo", "Mo", "Mo", "Mo", "Mo", "Mo", "Mo", "Mo", "Mo", "Si", "Si", "Si", "Mo", "Mo", "Mo", "Mo", "Mo", "Mo"], "cartesian_positions_angstrom": [[-7.064, 3.971, -16.074], [-5.336, 2.182, -16.08], [-3.604, 0.373, -16.081], [-1.862, 5.789, -16.041], [-4.476, 4.896, -16.038], [-0.112, 3.967, -16.012], [-0.991, 1.232, -16.008], [-8.828, -1.474, -15.99], [-7.943, 1.251, -15.948], [-2.732, 3.097, -14.69], [-6.222, -0.558, -14.589], [-9.659, 3.02, -14.549], [-4.44, 1.329, -13.799], [-3.542, 5.782, -13.785], [-5.324, 3.949, -13.758], [-1.023, 4.861, -13.726], [-0.182, 2.181, -13.719], [-7.892, -2.38, -13.689], [-7.034, 2.251, -13.678], [-1.951, 0.398, -13.674], [-8.784, 0.304, -13.575], [-6.608, 0.276, -12.35], [-9.033, 2.283, -12.232], [-8.981, -1.531, -11.892], [-4.183, 4.669, -11.713], [-2.118, 2.962, -11.604], [-3.524, 0.026, -11.214], [-0.559, 0.273, -11.188], [-6.519, 3.351, -11.121], [-2.022, 3.558, -9.05], [-8.342, 0.034, -9.042], [-4.162, 0.038, -8.831], [-0.036, 0.018, -8.781], [-6.3, 3.617, -8.72], [-6.38, -1.097, -8.055], [-10.315, -1.117, -8.044], [-2.102, 5.935, -8.038], [-4.092, 2.473, -8.04], [-8.399, 2.28, -8.026], [-10.426, -1.204, -5.5], [-6.256, -1.204, -5.5], [-8.341, 2.408, -5.5], [-2.085, 6.019, -5.5], [-4.17, 2.408, -5.5], [-8.341, 0.0, -4.666], [-4.17, 0.0, -4.666], [-6.256, 3.612, -4.666], [0.0, 0.0, -4.666], [-2.085, 3.612, -4.666], [-8.341, 0.0, -2.112], [-4.17, 0.0, -2.112], [-6.256, 3.612, -2.112], [0.0, 0.0, -2.112], [-2.085, 3.612, -2.112], [-10.426, -1.204, -1.277], [-6.256, -1.204, -1.277], [-8.341, 2.408, -1.277], [-2.085, 6.019, -1.277], [-4.17, 2.408, -1.277], [-10.426, -1.204, 1.277], [-6.256, -1.204, 1.277], [-8.341, 2.408, 1.277], [-2.085, 6.019, 1.277], [-4.17, 2.408, 1.277], [-8.341, 0.0, 2.112], [-4.17, 0.0, 2.112], [-6.256, 3.612, 2.112], [0.0, 0.0, 2.112], [-2.085, 3.612, 2.112], [-8.341, 0.0, 4.666], [-4.17, 0.0, 4.666], [-6.256, 3.612, 4.666], [0.0, 0.0, 4.666], [-2.085, 3.612, 4.666], [-10.426, -1.204, 5.5], [-6.256, -1.204, 5.5], [-8.341, 2.408, 5.5], [-2.085, 6.019, 5.5], [-4.17, 2.408, 5.5], [-4.127, 2.432, 8.06], [-6.288, -1.169, 8.061], [-2.036, 5.99, 8.063], [-10.407, -1.17, 8.075], [-8.387, 2.387, 8.071], [-6.257, 3.593, 8.646], [-4.163, -0.025, 8.684], [-0.007, 0.05, 8.872], [-2.052, 3.632, 9.032], [-8.333, 0.036, 9.056], [-10.337, 0.444, 11.111], [-3.383, 0.403, 11.145], [-6.866, 4.009, 11.157], [-3.429, 3.977, 11.405], [-0.001, 0.384, 11.473], [-6.985, 0.413, 11.474], [-9.436, -0.587, 12.918], [-5.94, 3.01, 12.919], [-2.47, -0.612, 12.918], [-3.359, 2.114, 12.945], [-6.826, -1.501, 12.952], [-5.069, 0.332, 12.957], [-10.3, 2.098, 12.956], [-8.549, 3.948, 12.962], [-1.596, 3.945, 12.967], [-7.659, 1.176, 13.796], [-0.71, 1.182, 13.802], [-4.174, 4.788, 13.805], [-5.906, -0.644, 15.244], [-2.43, 2.965, 15.243], [-9.377, 2.969, 15.248], [-8.483, -1.576, 15.262], [-5.007, 2.034, 15.261], [-3.281, 0.228, 15.262], [-6.754, 3.84, 15.266], [-1.53, 5.647, 15.266], [-10.229, 0.23, 15.277], [-7.64, 1.154, 16.361], [-4.165, 4.768, 16.347], [-0.69, 1.156, 16.348], [-5.026, 0.236, 17.631], [-1.549, 3.847, 17.63], [-8.5, 3.849, 17.634], [-5.896, 2.952, 17.643], [-2.42, -0.658, 17.639], [-9.366, -0.661, 17.646], [-3.294, 2.053, 17.628], [-10.243, 2.053, 17.633], [-6.768, -1.56, 17.632], [-7.632, 1.145, 18.821], [-4.161, 4.758, 18.813], [-0.682, 1.146, 18.812], [-6.77, 3.848, 20.039], [-3.296, 0.236, 20.029], [-10.242, 0.236, 20.036], [-5.9, -0.66, 20.04], [-2.422, 2.956, 20.028], [-9.366, 2.954, 20.038], [-5.026, 2.052, 20.037], [-1.548, 5.665, 20.03], [-8.498, -1.559, 20.043], [-7.636, 1.143, 21.268], [-4.165, 4.757, 21.252], [-0.681, 1.146, 21.233], [-5.037, 0.233, 22.44], [-1.55, 3.843, 22.427], [-8.504, 3.845, 22.451], [-5.912, 2.961, 22.435], [-2.425, -0.658, 22.405], [-9.366, -0.662, 22.438], [-3.299, 2.055, 22.425], [-10.245, 2.054, 22.432], [-6.769, -1.564, 22.46], [-7.625, 1.134, 23.738], [-4.176, 4.761, 23.702], [-0.679, 1.147, 23.706]]}, "structure_relaxed_in_r2scan": {"lattice_angstrom": [[0.0, 7.223, 0.0], [-10.426, -3.612, 0.0], [2.043, -1.903, 40.817]], "species": ["Mo", "Mo", "Mo", "Mo", "Si", "Mo", "Si", "Mo", "Si", "Mo", "Mo", "Mo", "Si", "Mo", "Mo", "Si", "Mo", "Si", "Mo", "Mo", "Mo", "S", "S", "S", "S", "Cd", "Cd", "Cd", "Cd", "S", "S", "S", "S", "S", "Cd", "Cd", "Cd", "Cd", "Cd", "S", "S", "S", "S", "S", "Cd", "Cd", "Cd", "Cd", "Cd", "S", "S", "S", "S", "S", "Cd", "Cd", "Cd", "Cd", "Cd", "S", "S", "S", "S", "S", "Cd", "Cd", "Cd", "Cd", "Cd", "S", "S", "S", "S", "S", "Cd", "Cd", "Cd", "Cd", "Cd", "S", "S", "S", "S", "S", "Cd", "Cd", "Cd", "Cd", "Cd", "S", "S", "S", "S", "S", "S", "Si", "Si", "Si", "Mo", "Mo", "Mo", "Mo", "Mo", "Mo", "Mo", "Mo", "Mo", "Si", "Si", "Si", "Mo", "Mo", "Mo", "Mo", "Mo", "Mo", "Mo", "Mo", "Mo", "Mo", "Mo", "Mo", "Si", "Si", "Si", "Mo", "Mo", "Mo", "Mo", "Mo", "Mo", "Mo", "Mo", "Mo", "Si", "Si", "Si", "Mo", "Mo", "Mo", "Mo", "Mo", "Mo", "Mo", "Mo", "Mo", "Si", "Si", "Si", "Mo", "Mo", "Mo", "Mo", "Mo", "Mo"], "cartesian_positions_angstrom": [[-7.067, 3.961, -16.093], [-5.344, 2.169, -16.083], [-3.61, 0.356, -16.081], [-1.88, 5.769, -16.045], [-4.464, 4.875, -16.045], [-0.107, 3.952, -16.027], [-0.983, 1.227, -16.006], [-8.813, -1.476, -16.015], [-7.946, 1.241, -15.965], [-2.734, 3.069, -14.684], [-6.216, -0.605, -14.6], [-9.673, 3.041, -14.524], [-4.452, 1.323, -13.807], [-3.554, 5.769, -13.762], [-5.355, 3.918, -13.791], [-1.013, 4.842, -13.773], [-0.188, 2.137, -13.689], [-7.891, -2.385, -13.707], [-7.058, 2.256, -13.676], [-1.968, 0.38, -13.709], [-8.758, 0.265, -13.59], [-6.522, 0.319, -12.384], [-9.051, 2.208, -12.21], [-8.907, -1.528, -11.884], [-4.188, 4.615, -11.68], [-2.048, 3.066, -11.615], [-3.56, -0.018, -11.241], [-0.502, 0.314, -11.279], [-6.581, 3.467, -11.153], [-2.007, 3.576, -9.022], [-8.345, 0.04, -9.011], [-4.156, 0.05, -8.837], [-0.047, 0.022, -8.84], [-6.311, 3.625, -8.726], [-6.363, -1.096, -8.069], [-10.319, -1.136, -8.048], [-2.095, 5.954, -8.044], [-4.094, 2.488, -8.052], [-8.413, 2.306, -8.039], [-10.426, -1.204, -5.5], [-6.256, -1.204, -5.5], [-8.341, 2.408, -5.5], [-2.085, 6.019, -5.5], [-4.17, 2.408, -5.5], [-8.341, 0.0, -4.666], [-4.17, 0.0, -4.666], [-6.256, 3.612, -4.666], [0.0, 0.0, -4.666], [-2.085, 3.612, -4.666], [-8.341, 0.0, -2.112], [-4.17, 0.0, -2.112], [-6.256, 3.612, -2.112], [0.0, 0.0, -2.112], [-2.085, 3.612, -2.112], [-10.426, -1.204, -1.277], [-6.256, -1.204, -1.277], [-8.341, 2.408, -1.277], [-2.085, 6.019, -1.277], [-4.17, 2.408, -1.277], [-10.426, -1.204, 1.277], [-6.256, -1.204, 1.277], [-8.341, 2.408, 1.277], [-2.085, 6.019, 1.277], [-4.17, 2.408, 1.277], [-8.341, 0.0, 2.112], [-4.17, 0.0, 2.112], [-6.256, 3.612, 2.112], [0.0, 0.0, 2.112], [-2.085, 3.612, 2.112], [-8.341, 0.0, 4.666], [-4.17, 0.0, 4.666], [-6.256, 3.612, 4.666], [0.0, 0.0, 4.666], [-2.085, 3.612, 4.666], [-10.426, -1.204, 5.5], [-6.256, -1.204, 5.5], [-8.341, 2.408, 5.5], [-2.085, 6.019, 5.5], [-4.17, 2.408, 5.5], [-4.12, 2.434, 8.052], [-6.287, -1.176, 8.059], [-2.041, 5.989, 8.049], [-10.424, -1.178, 8.063], [-8.374, 2.366, 8.063], [-6.251, 3.584, 8.673], [-4.158, -0.019, 8.704], [0.004, 0.031, 8.874], [-2.048, 3.64, 9.083], [-8.355, 0.005, 9.078], [-10.341, 0.422, 11.136], [-3.368, 0.377, 11.182], [-6.844, 3.984, 11.193], [-3.447, 4.0, 11.394], [-0.014, 0.403, 11.454], [-6.994, 0.42, 11.465], [-9.42, -0.591, 12.953], [-5.922, 2.998, 12.952], [-2.442, -0.625, 12.951], [-3.329, 2.116, 12.925], [-6.793, -1.502, 12.934], [-5.072, 0.315, 12.947], [-10.273, 2.101, 12.939], [-8.548, 3.926, 12.951], [-1.594, 3.922, 12.963], [-7.652, 1.181, 13.758], [-0.692, 1.184, 13.784], [-4.163, 4.797, 13.778], [-5.917, -0.641, 15.242], [-2.441, 2.969, 15.241], [-9.384, 2.972, 15.244], [-8.487, -1.567, 15.278], [-5.019, 2.029, 15.278], [-3.27, 0.225, 15.276], [-6.75, 3.834, 15.279], [-1.532, 5.655, 15.287], [-10.222, 0.229, 15.292], [-7.656, 1.166, 16.332], [-4.171, 4.781, 16.311], [-0.7, 1.172, 16.311], [-5.037, 0.234, 17.628], [-1.557, 3.847, 17.626], [-8.513, 3.852, 17.626], [-5.897, 2.955, 17.641], [-2.424, -0.652, 17.645], [-9.364, -0.658, 17.653], [-3.282, 2.068, 17.627], [-10.233, 2.068, 17.631], [-6.751, -1.549, 17.633], [-7.634, 1.165, 18.805], [-4.164, 4.764, 18.793], [-0.684, 1.158, 18.799], [-6.77, 3.856, 20.021], [-3.297, 0.245, 20.016], [-10.238, 0.249, 20.021], [-5.904, -0.654, 20.018], [-2.424, 2.96, 20.007], [-9.366, 2.955, 20.014], [-5.031, 2.055, 20.017], [-1.554, 5.668, 20.014], [-8.503, -1.555, 20.033], [-7.639, 1.145, 21.254], [-4.165, 4.758, 21.224], [-0.682, 1.148, 21.212], [-5.052, 0.229, 22.399], [-1.563, 3.847, 22.398], [-8.513, 3.843, 22.423], [-5.915, 2.962, 22.392], [-2.429, -0.66, 22.381], [-9.369, -0.659, 22.412], [-3.289, 2.066, 22.397], [-10.229, 2.069, 22.4], [-6.757, -1.549, 22.428], [-7.64, 1.144, 23.738], [-4.169, 4.768, 23.692], [-0.685, 1.147, 23.697]]}}, {"contact_face": "(111)", "contact_strains_percent": [4.6, 4.6], "area_angstrom2": 45.2, "formula": "Cd19Mo29S25Si9", "electron_barrier_eV": -0.51, "hole_barrier_eV": 2.67, "interface_energy_J_per_m2": 1.12, "rough_electron_barrier_at_the_opposite_face_eV": 0.85, "k_mesh": [4, 4, 1], "largest_force_eV_per_angstrom": 0.11, "relaxation_settled": true, "thickest_mixed_layer_angstrom": 0.5, "contact_atoms": 38, "contact_atoms_over_3.6_angstrom_from_the_semiconductors": 21, "structure_from_the_learned_potential": {"lattice_angstrom": [[0.0, 7.223, 0.0], [-6.256, -3.612, 0.0], [-2.039, -3.16, 36.971]], "species": ["Mo", "Mo", "Mo", "Si", "Mo", "Mo", "Mo", "Si", "Mo", "Mo", "Cd", "S", "S", "S", "S", "S", "S", "Cd", "Cd", "Cd", "S", "S", "S", "Cd", "Cd", "Cd", "S", "S", "S", "Cd", "Cd", "Cd", "S", "S", "S", "Cd", "Cd", "Cd", "S", "S", "S", "Cd", "Cd", "Cd", "S", "S", "S", "Cd", "Cd", "Cd", "S", "S", "S", "Mo", "Mo", "Mo", "S", "Si", "Mo", "Mo", "Mo", "Si", "Mo", "Mo", "Mo", "Si", "Mo", "Mo", "Mo", "Si", "Mo", "Mo", "Mo", "Si", "Mo", "Mo", "Mo", "Si", "Mo", "Mo", "Mo", "Si"], "cartesian_positions_angstrom": [[-3.736, -0.565, -14.781], [-2.036, 3.938, -14.748], [-0.482, 6.808, -14.696], [-4.212, 2.194, -14.166], [-6.024, 0.204, -13.404], [-4.736, -2.473, -13.406], [-1.73, 1.534, -13.397], [-2.144, -1.375, -13.042], [-2.096, 3.832, -11.542], [-3.993, -0.247, -11.628], [-0.302, 7.139, -11.291], [0.169, 4.532, -11.182], [-4.262, -2.523, -11.074], [-2.5, 1.554, -11.189], [-4.131, -0.037, -8.969], [-0.059, 7.212, -8.734], [-2.074, 3.662, -8.946], [-6.244, -1.161, -8.066], [-4.148, 2.387, -8.078], [-2.138, -1.223, -7.996], [-6.256, -1.204, -5.5], [-2.085, 6.019, -5.5], [-4.17, 2.408, -5.5], [-4.17, 0.0, -4.666], [0.0, 0.0, -4.666], [-2.085, 3.612, -4.666], [-4.17, 0.0, -2.112], [0.0, 0.0, -2.112], [-2.085, 3.612, -2.112], [-6.256, -1.204, -1.277], [-2.085, 6.019, -1.277], [-4.17, 2.408, -1.277], [-6.256, -1.204, 1.277], [-2.085, 6.019, 1.277], [-4.17, 2.408, 1.277], [-4.17, 0.0, 2.112], [0.0, 0.0, 2.112], [-2.085, 3.612, 2.112], [-4.17, 0.0, 4.666], [0.0, 0.0, 4.666], [-2.085, 3.612, 4.666], [-6.256, -1.204, 5.5], [-2.085, 6.019, 5.5], [-4.17, 2.408, 5.5], [-4.164, 2.397, 8.062], [-0.022, 2.372, 8.065], [-2.067, -1.182, 8.097], [-4.186, -0.014, 8.777], [-2.091, 3.6, 8.819], [-6.224, 3.594, 8.892], [-4.858, 0.007, 11.315], [-2.075, 3.991, 11.36], [-5.8, 3.75, 11.48], [-0.285, 2.338, 12.462], [-3.992, -2.066, 12.566], [-0.254, 5.102, 12.575], [-2.425, 1.386, 12.99], [-2.075, -0.94, 13.695], [-4.474, 0.465, 13.711], [-2.317, 3.551, 13.904], [-5.508, 3.701, 13.976], [-6.207, -1.031, 14.865], [-0.397, 5.351, 15.371], [-3.587, 5.246, 15.432], [-2.173, 0.884, 15.41], [-4.136, 2.625, 15.983], [-6.254, -2.808, 16.746], [-4.627, -0.072, 16.734], [-1.511, 3.575, 16.754], [-2.04, -0.965, 17.409], [-4.141, 4.408, 18.118], [-5.668, 1.737, 18.119], [-2.596, 1.757, 18.116], [-6.22, -0.984, 18.779], [-2.054, 4.451, 19.491], [-0.506, -0.074, 19.475], [-3.603, -0.082, 19.475], [-4.108, 2.649, 20.228], [-6.178, 0.831, 20.827], [-1.543, 1.739, 20.853], [-4.669, -1.878, 20.84], [-2.054, -0.995, 21.525]]}, "structure_relaxed_in_r2scan": {"lattice_angstrom": [[0.0, 7.223, 0.0], [-6.256, -3.612, 0.0], [-2.042, -3.19, 36.976]], "species": ["Mo", "Mo", "Mo", "Si", "Mo", "Mo", "Mo", "Si", "Mo", "Mo", "Cd", "S", "S", "S", "S", "S", "S", "Cd", "Cd", "Cd", "S", "S", "S", "Cd", "Cd", "Cd", "S", "S", "S", "Cd", "Cd", "Cd", "S", "S", "S", "Cd", "Cd", "Cd", "S", "S", "S", "Cd", "Cd", "Cd", "S", "S", "S", "Cd", "Cd", "Cd", "S", "S", "S", "Mo", "Mo", "Mo", "S", "Si", "Mo", "Mo", "Mo", "Si", "Mo", "Mo", "Mo", "Si", "Mo", "Mo", "Mo", "Si", "Mo", "Mo", "Mo", "Si", "Mo", "Mo", "Mo", "Si", "Mo", "Mo", "Mo", "Si"], "cartesian_positions_angstrom": [[-3.735, -0.536, -14.825], [-2.025, 3.945, -14.771], [-0.492, 6.807, -14.715], [-4.262, 2.159, -14.175], [-6.034, 0.219, -13.422], [-4.637, -2.467, -13.416], [-1.862, 1.54, -13.387], [-2.153, -1.355, -13.086], [-2.06, 3.843, -11.581], [-3.977, -0.277, -11.673], [-0.302, 7.116, -11.374], [0.173, 4.506, -11.184], [-4.247, -2.534, -11.065], [-2.519, 1.565, -11.142], [-4.127, -0.05, -8.948], [-0.047, 7.207, -8.769], [-2.051, 3.672, -8.927], [-6.239, -1.181, -8.082], [-4.138, 2.387, -8.111], [-2.111, -1.209, -8.013], [-6.256, -1.204, -5.5], [-2.085, 6.019, -5.5], [-4.17, 2.408, -5.5], [-4.17, 0.0, -4.666], [0.0, 0.0, -4.666], [-2.085, 3.612, -4.666], [-4.17, 0.0, -2.112], [0.0, 0.0, -2.112], [-2.085, 3.612, -2.112], [-6.256, -1.204, -1.277], [-2.085, 6.019, -1.277], [-4.17, 2.408, -1.277], [-6.256, -1.204, 1.277], [-2.085, 6.019, 1.277], [-4.17, 2.408, 1.277], [-4.17, 0.0, 2.112], [0.0, 0.0, 2.112], [-2.085, 3.612, 2.112], [-4.17, 0.0, 4.666], [0.0, 0.0, 4.666], [-2.085, 3.612, 4.666], [-6.256, -1.204, 5.5], [-2.085, 6.019, 5.5], [-4.17, 2.408, 5.5], [-4.175, 2.391, 8.057], [-0.02, 2.367, 8.057], [-2.077, -1.19, 8.086], [-4.188, -0.018, 8.815], [-2.094, 3.586, 8.833], [-6.239, 3.584, 8.926], [-4.883, 0.019, 11.34], [-2.087, 4.098, 11.342], [-5.786, 3.756, 11.477], [-0.274, 2.332, 12.508], [-3.97, -2.071, 12.563], [-0.24, 5.094, 12.6], [-2.441, 1.396, 12.964], [-2.082, -0.945, 13.743], [-4.464, 0.476, 13.742], [-2.29, 3.556, 13.89], [-5.484, 3.688, 13.984], [-6.179, -1.035, 14.881], [-0.39, 5.375, 15.394], [-3.608, 5.268, 15.45], [-2.145, 0.914, 15.412], [-4.134, 2.626, 15.958], [-6.245, -2.785, 16.772], [-4.623, -0.059, 16.743], [-1.515, 3.553, 16.746], [-2.037, -0.966, 17.42], [-4.133, 4.396, 18.116], [-5.671, 1.772, 18.116], [-2.614, 1.736, 18.113], [-6.234, -0.974, 18.784], [-2.036, 4.464, 19.49], [-0.521, -0.103, 19.465], [-3.601, -0.079, 19.471], [-4.126, 2.642, 20.221], [-6.189, 0.788, 20.831], [-1.552, 1.738, 20.852], [-4.68, -1.87, 20.823], [-2.063, -1.052, 21.543]]}}], "notes_on_the_results": {"notes": ["in cells 1 and 2 the two interfaces together are rich in the semiconductor's anions, as the search could choose among a face's endings and add atoms; a real contact with fewer to draw on could have another barrier", "at electron barriers under 0.18 eV the Fermi level is inside r²SCAN's own conduction band, whose electrons may hold the barrier up", "the search could add or remove atoms at the chemical potentials given, as if from a reservoir, and the interface energy includes what that gained; had the two crystals been their only source, with pure elements left over, the same cells would give 1.90 J/m², or less if those elements reacted in turn", "the calculated gap is 0.2 to 0.4 eV narrower than the measured one"]}, "run_times": ["structure search with the learned potential PET-MAD, 2 runs (82 to 155 atoms): 605 to 793 s each on 16 vCPUs (AMD EPYC).", "r²SCAN relaxation in our DFT code, 2 runs (82 to 155 atoms): 64 to 257 s each on 16 vCPUs (AMD EPYC).", "r²SCAN single point in our DFT code (155 atoms): 1,106 s on 16 vCPUs (AMD EPYC).", "r²SCAN single point in our DFT code (82 atoms): 74 s on 16 vCPUs (AMD EPYC)."]}